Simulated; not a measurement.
{"formula": "CdSb", "space_group": "Pbca", "property": "the gap and the moments in a hybrid functional", "method": {"name": "a hybrid functional, starting from the crystal as relaxed in r²SCAN+rVV10", "program": "dft", "settings": {"hybrid": "r2SCAN0"}, "run_in": "r²SCAN0", "as_run": ["The DFT code calculated the crystal as relaxed in r²SCAN+rVV10, with no atom moved, in r²SCAN0, which has 25% exact exchange at every range, with the rest of exchange and correlation from r²SCAN."], "in_general": "Bands and any moments are made self-consistent in the hybrid from the ground state's magnetic order, with atoms held and without spin–orbit coupling. The less a crystal screens, the more exact exchange it needs. In our tests against 125 nonmagnetic solids' measured gaps, HSE06 was mostly nearer where PBE0 gave under 5 eV, which averaged 0.5 too wide. PBE0 was nearer above. Beyond 6.5 eV both fell short. The DFT code gives the levels and the moments, and our own scripts find the band edges among them."}, "notes": ["The DFT code calculated the crystal as relaxed in r²SCAN+rVV10, with no atom moved, in r²SCAN0, which has 25% exact exchange at every range, with the rest of exchange and correlation from r²SCAN."], "structure": {"cell": {"a": 6.495, "b": 8.283, "c": 8.573}, "sites": [["Cd", "8c", 0.0457, 0.1207, 0.1334], ["Sb", "8c", 0.1398, 0.574, 0.8966]], "relaxed_in": "r²SCAN+rVV10", "starting_structure": "a measured one from the Crystallography Open Database"}, "values": {"band_gap_by_r²SCAN0_in_eV": 1.27}, "notes_on_the_results": {"notes": ["Band gap (r²SCAN0): 1.27 eV, indirect, from a point near k = (0.43, 0, 0) to a point near k = (0.28, 0.23, 0.13). At their nearest, the two edges' k-points lie 0.25 Å⁻¹ apart. The least direct gap is 1.55 eV, at a point near k = (0.47, 0, 0). r²SCAN+rVV10's own gap is 0.33 eV, and its least direct gap is 0.59 eV. Here k is in the reciprocal axes of the conventional cell."]}, "run_times": {"this_calculation": ["r²SCAN0 single point (16 atoms, 54 k-points): 87 s on 32 vCPUs (AMD EPYC).", "r²SCAN0 single point with band energies (16 atoms, 54 k-points, bands at 8 k-points): 6.0 min on 32 vCPUs (Intel Xeon).", "Together these used 4.0 vCPU-hours."]}}